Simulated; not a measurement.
{"formula": "NbO2", "space_group": "C2", "property": "optical response and colour of a metal", "method": {"name": "r²SCAN", "program": "dft", "known_error": "In our tests on 21 metals, its reflectance near 633 nm missed the measured one by 4 percentage points in the median, but by 19 to 28 in copper, TiN and AuAl₂, and in an earlier test by 38 in VN."}, "notes": ["The spectrum is that of independent particles, without local fields or spin–orbit coupling. The free electrons' damping isn't calculated, but taken as 0.1 eV. The transitions between bands are smeared by 0.1 eV, and their lifetimes, which would smooth peaks and dips, are left out.", "Correlation, which makes the electrons of a narrow d band heavier, is left out, so the real plasma energies are probably lower.", "The lowest plasmon is taken as the first energy at which ε₁ rises through zero with an ε₂ under 2, or under 5 if that zero is sharp. The strongest peak of energy loss can lie far higher."], "structure": {"cell": {"a": 9.511, "b": 3.938, "c": 6.744, "beta": 113.32}, "sites": [["Nb", "2a", 0, 0, 0], ["Nb", "4c", 0.1504, 0.2197, 0.5825], ["O", "4c", 0.0099, 0.2151, 0.7488], ["O", "4c", 0.168, 0.732, 0.1121], ["O", "4c", 0.173, 0.7206, 0.555]], "relaxed_in": "r²SCAN", "starting_structure": "a calculated one from the Alexandria database"}, "values": {"unscreened_plasma_energy_of_free_electrons_eV": 1.97, "least_unscreened_plasma_energy_over_polarisations_eV": 0.66, "polarisation_of_plasmon_and_onset": "in the direction in which the crystal conducts best", "lowest_plasmon_eV": 1.64, "interband_onset_eV": 0.47, "width_of_clear_window_above_plasmon_eV": 0.0, "reflectance_percent": {"450 nm": 18, "550 nm": 23, "633 nm": 21, "650 nm": 22}, "permittivity_at_633_nm": {"ε1": 5.1, "ε2": 4.1}, "dip_in_reflectance": {"wavelength_nm": 610, "reflectance_percent": 20}, "interband_ε2": {"0.5 eV": 5.4, "0.75 eV": 5.1, "1 eV": 9.8, "1.25 eV": 6.1, "1.5 eV": 3.9, "2 eV": 3.9, "3 eV": 3.5, "5 eV": 4.0}, "colour_CIELAB": {"L*": 54, "a*": -7, "b*": 5, "C*": 8}, "sunlight_absorbed_by_an_opaque_piece_percent": 71, "daylight_through_a_10_nm_film_percent": 68, "width_of_hyperbolic_range_eV": 0.39, "absorption_of_a_small_sphere_in_water_um2_per_um3": {"400 to 700 nm": 11, "700 to 1350 nm": 12}, "mean_interband_ε2_from_800_to_2500_nm": 6.2}, "ground_state": {"method": "r²SCAN", "program": "dft", "energy_above_hull_meV_per_atom": 102, "magnetic_order": "none"}, "notes_on_the_results": {"notes": ["A reflectance is a flat surface's at normal incidence, and the colour is that of its mirror reflection in daylight. They and ε are means over polarisations. The film is free-standing, and the sunlight is AM1.5G. The sphere is far smaller than the wavelength, and a value for a range is a mean over photon energy. The dip is the lowest clear local minimum from 390 to 750 nm, and its place is only rough.", "The crystal is so anisotropic that the film is calculated from the whole tensor of ε, and not from its mean. The film's value is the daylight that passes through flat grains which are much wider than the wavelength, averaged over all their orientations, for unpolarised light that falls face on. A single crystal 10 nm thick would pass 55 to 81%, depending on its orientation. A film whose grains are far smaller than its thickness would pass 64%, by Bruggeman's effective medium. We haven't tested either model of the grains against a measured film, and grains of a size between them can give a value outside both.", "The free electrons' plasma energy is 1.97 eV (3.2 along b, 1.1 along c and 0.7 perpendicular to the bc plane). The plasmon is given for light polarised in the direction in which the crystal conducts best. That polarisation's ε₁ first rises through zero at 0.83 eV, but with an ε₂ of 8.9 that is too damped to count as a plasmon. The lowest zero that is sharp, or has little loss, is the plasmon at 1.64 eV.", "Up to 8 eV, the mean ε₂ of the transitions between bands has local peaks of 9.9 at 1.0 eV, 7.4 at 2.4 eV and 5.6 at 6.2 eV. For light polarised in the direction in which the crystal conducts best, the ε₂ of the transitions between bands first reaches 1 at 0.47 eV. It is over 1 at the plasmon, so no clear window, in which it would stay under 1, opens there.", "At 633 nm, by axis, ε is 1.0 + 2.1i along b, 4.9 + 2.0i along c and 9.5 + 8.3i perpendicular to the bc plane. Depending on the polarisation, the reflectance runs from 13 to 34%, a contrast of 22 points by the unrounded values.", "Between 0.5 and 5 eV, a small sphere of it in water absorbs with its most prominent peak at 1.44 eV, where its cross-section for each volume is 29 μm² per μm³ and ε is −3.2 + 2.0i for the polarisation that absorbs most. The sphere's plasmon needs ε₁ near −3.5 and a small ε₂.", "From 0.3 eV, the lowest energy that is looked at, to 0.69 eV the crystal is hyperbolic: ε₁ is negative for one polarisation and positive for another, and in both larger in size than ε₂. The loss matters least at 0.31 eV, where ε is −84 + 31i along b and 18 + 6.3i at 7° from a. Its upper end is set by the negative ε₁, and just beyond it ε is −6.8 + 7.1i along b. The next widest such range is from 1.17 to 1.53 eV.", "The remaining notes are on the crystal's structure and ground state.", "The crystal lies 102 meV per atom above another structure of this formula, one from the Materials Project in space group I4_1/a."]}, "run_times": {"this_property": ["r²SCAN single point with independent-particle optics (9 atoms, 525 k-points, 53 empty bands): 20 min on 4 vCPUs (AMD EPYC)."]}}